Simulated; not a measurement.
{"formula": "Ti3SnC2", "space_group": "P6_3/mmc", "property": "electron–phonon coupling and superconductivity", "method": {"name": "Harmonic phonons and their coupling to the electrons by linear response in r²SCAN, without spin–orbit coupling, and then the isotropic Eliashberg equations, with an assumed μ* of 0.13, the conventional value (arXiv:cond-mat/9604124), which we take at the phonons' root mean square energy", "program": "dft", "known_error": "In our tests on 39 superconductors it gave 0.3 to 5.5 times the measured transition temperature, and typically 1.3 times, on 20 its λ was typically 1.5 times the value inferred from experiment, and a few metals that hardly superconduct, or don't, got transitions of up to 12 K."}, "notes": ["The mesh of phonons stands for a supercell 13 Å wide. The electrons' smearing of 0.4 eV, with which the phonons were calculated, can hide a weak charge-density wave. For the sums over the Fermi surface, the phonons and their coupling were interpolated onto a much denser mesh.", "A transition temperature of zero means that none was found down to 0.1 K."], "caution": "Some of these results are doubtful; see the notes after them.", "values": {"electron_phonon_coupling_lambda": 0.25, "lambda_by_the_element_that_moves": {"Ti": 0.15, "Sn": 0.04, "C": 0.06}, "three_lowest_branches_share_of_lambda_percent": 9, "most_strongly_coupled_share_of_the_zone_that_gives_half_of_lambda_percent": 41, "superconducting_temperature_K": 0.0, "superconducting_temperature_at_other_mu_star_K": {"0.10": 0, "0.16": 0}, "superconducting_temperature_anisotropic_K": 0.0, "sommerfeld_coefficient_with_phonon_enhancement_mJ_per_K2_per_mol_of_formula_units": 6.3, "states_of_both_spins_at_fermi_level_per_eV_per_atom": 0.36, "plasma_energy_eV": 4.0, "root_mean_square_fermi_speed_1e6_m_per_s": 0.48, "coupling_weighted_logarithmic_mean_phonon_energy_meV": 34, "coupling_weighted_root_mean_square_phonon_energy_meV": 44, "lambda_times_mean_square_phonon_energy_meV2": 490, "phonon_energy_below_which_half_of_lambda_lies_meV": 34, "highest_phonon_energy_meV": 83}, "structure": {"cell": {"a": 3.138, "c": 18.67}, "sites": [["Ti", "2a", 0, 0, 0], ["Ti", "4f", "1/3", "2/3", 0.1245], ["Sn", "2b", 0, 0, 0.25], ["C", "4f", "1/3", "2/3", 0.5685]], "relaxed_in": "r²SCAN", "starting_structure": "a calculated one from the Materials Project"}, "ground_state": {"method": "r²SCAN", "program": "dft", "energy_above_hull_meV_per_atom": 0, "magnetic_order": "none"}, "notes_on_the_results": {"notes": ["The density of states is averaged over much less than 0.1 eV, and a mean over that range differs from it.", "With an eighth of the points on the mesh for the Fermi surface, λ comes out 4% higher. The full mesh's density of states is within 3% of the converged one. The phonons' own mesh wasn't refined. At q = (0, 0, 0.5) and q = (0.5, 0, 0.5) in the reciprocal axes of the cell that is given, where a distortion would double the primitive cell, the phonons are merely interpolated, so an instability there could be missed."]}, "run_times": {"this_property": ["r²SCAN single point, 2 runs (12 atoms): 9 s (768 k-points) and 14 s (128 k-points) on 4 vCPUs.", "r²SCAN relaxation (12 atoms, 288 k-points, 4 steps): 18 s on 4 vCPUs (Intel Xeon 6975P-C).", "r²SCAN DFPT electron–phonon coupling with its ground state, Boltzmann resistivity and Eliashberg equations (12 atoms, 432 k-points, 16-point q-mesh, 8,192-point fine k- and q-mesh): 59 min on 60 vCPUs (AMD EPYC).", "Together these used 59 vCPU-hours."]}}